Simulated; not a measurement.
{"formula": "AgGaAl", "space_group": "I4mm", "property": "relaxed structure and formation energy", "method": {"name": "r²SCAN", "program": "dft", "known_error": "On alloys and other crystals with few anions or none in our tests, it missed measured formation enthalpies by 0.05 eV per atom and volumes by 1.5% on average. Its competing phases and elements may have used any of our builds. Put on one zero, their energies agreed within 0.13 meV per atom in nine of ten, but about one magnetic run in fifty ended in another state."}, "notes": ["A learned potential took the relaxation's first steps, and DFT finished it. No distortion of lower symmetry was looked for, except any that an order of spins or orbitals brings, so the crystal may be unstable against one.", "The hull is built from a list of measured and predicted phases of these elements, in the same method. Most of those were relaxed by a learned potential and then loosely by DFT, which in a few left the potential's cell as it was.", "In our tests the cohesive energies of 22 transition metals missed by 0.4 eV per atom on average, and a compound carries its elements' errors in proportion.", "The states at the Fermi level are averaged over about 0.1 eV.", "The formation energy is relative to fcc Ag, α-Ga and fcc Al.", "Our list of phases has no other structure of this formula, so none was compared."], "values": {"formation_energy_eV_per_atom": 0.065, "energy_above_hull_meV_per_atom": 94, "cohesive_energy_eV_per_atom": 3.03, "band_gap_eV": 0.0, "states_at_fermi_level_per_eV_per_atom": 0.36, "unenhanced_sommerfeld_coefficient_mJ_per_K2_per_mol_of_atoms": 0.84, "density_g_per_cm3": 6.72, "volume_Å3_per_atom": 16.84, "magnetic_order": "none", "dimensions_of_bonding": 3, "is_polar": true, "nearest_neighbours_Å": {"Ag–Al": 2.82, "Ga–Al": 2.86}, "neighbours": {"Ag": "4 Al at 2.82 Å, 4 Ag at 2.87 Å and 4 Ga at 2.98 Å [cuboctahedron]", "Ga": "4 Al at 2.86 Å, 4 Ga at 2.87 Å and 4 Ag at 2.98 Å [cuboctahedron]", "Al": "4 Ag at 2.82 Å, 4 Ga at 2.86 Å and 4 Al at 2.87 Å [cuboctahedron]"}, "lowest_mixture_of_other_formulas": [{"formula": "AgAl", "space_group": "Pmmn", "share_of_atoms": 0.667, "formation_energy_eV_per_atom": -0.043, "structure_is_from": "Alexandria"}, {"formula": "Ga", "share_of_atoms": 0.333}], "energy_above_that_mixture_meV_per_atom": 94}, "structure": {"cell": {"a": 2.866, "c": 12.296}, "sites": [["Ag", "2a", 0, 0, 0], ["Ga", "2a", 0, 0, 0.3224], ["Al", "2a", 0, 0, 0.6589]], "relaxed_in": "r²SCAN", "before_relaxation": {"source": "a calculated one from the Alexandria database", "space_group": "I4mm", "cell": {"a": 2.905, "c": 12.415}, "sites": [["Ag", "2a", 0, 0, 0], ["Ga", "2a", 0, 0, 0.3241], ["Al", "2a", 0, 0, 0.6563]]}}, "notes_on_the_results": {"notes": ["No lower state came from starting with parallel spins."]}, "run_times": {"relaxation_and_ground_state": ["The learned potential PET-MAD, first guess at the structure, which DFT may not use (3 atoms): 14 s on 4 vCPUs (AMD EPYC).", "r²SCAN single point, 4 runs (3 atoms): from 5 s (576 k-points, light settings) to 9 s (576 k-points, spin-polarised, light settings) on 4 vCPUs, summing to 28 s.", "r²SCAN relaxation (3 atoms, 800 k-points, 5 steps): 12 s on 4 vCPUs (AMD EPYC).", "r²SCAN relaxation (3 atoms, 4,096 k-points, 6 steps): 9 s on 16 vCPUs (AMD EPYC).", "r²SCAN single point with band energies (3 atoms, 1,125 k-points, bands at 351 k-points): 10 s on 4 vCPUs (Intel Xeon).", "Together these used 6.7 vCPU-minutes."]}}